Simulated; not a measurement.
{"formula": "SrSnO3", "space_group": "Pnma", "property": "point defect", "of": {"defect": "interstitial Sr"}, "method": {"name": "r²SCAN supercell at one k-point, searched from several starting structures in PBEsol, corrected for its size, and set against HSE06's band edges", "program": "VASP 6.6.1, with our DFT code for the band edges and the permittivity, and pydefect 0.10.1 for the correction", "known_error": "This sort of defect wasn't checked systematically, but donors' levels deeper than 0.1 eV were 0.4 eV from measured ones on average, and anion vacancies' 0.6 eV; formation energies were 0.5 eV off for Schottky and Frenkel pairs, nearly all in halides, and a like calculation of neutral oxygen vacancies was 0.8 eV off."}, "notes": ["Charges from +2 to 0 were calculated, in a supercell of 80 atoms whose images lie 11.4 Å apart. There, at one mean-value k-point, away from Γ, VASP relaxed six defect structures with PBEsol, and then, with r²SCAN, the best at each charge that the defect held. A relaxation stops, often at its first step in the second functional, once it is predicted to gain under 4 meV more in the first or 8 meV in the second, and that gain is counted. One that runs out of steps may have up to 50 meV left. The size correction (after Kumagai and Oba) uses a static permittivity of 14.5 to 17.0 by axis.", "O₂ is taken as no richer than at 1000 K and 1 bar, and all else is at 0 K.", "Only its likeliest places were calculated, so a lower one may have been missed. Only the nearest neighbours are listed, so longer bonds may be left out. HSE06 often makes so wide a gap too narrow, by a few tenths of an eV or, in the widest, by over 2 eV, so levels may lie further from one edge or both than is given, and one just inside the true gap may be missed. The edges' error also passes into the formation energies of charged states, and of those with a shallow or localised carrier.", "The remaining notes are on the crystal's structure and ground state.", "The gap in r²SCAN is typically 20 to 30% too narrow, by our tests."], "caution": "Some of these results are doubtful; see the notes after them.", "values": {"host_band_gap_eV": 3.53, "stable_charges": [2, 1, 0], "further_charges_may_be_stable": true, "transition_levels": [{"charges": "+2/+1", "above_valence_band_eV": 3.46, "below_conduction_band_eV": 0.08, "kind": "shallow donor"}, {"charges": "+1/0", "above_valence_band_eV": 3.51, "below_conduction_band_eV": 0.02, "kind": "shallow donor"}], "formation_energy_with_fermi_level_at_valence_band_top_eV": {"+2": 0.06, "+1": 3.51, "0": 7.03}, "formation_energy_with_fermi_level_in_mid_gap_eV": 3.59, "growth_for_these_energies": {"favours_the_defect": "most", "chemical_potentials_from_elements_at_0_K_eV": {"Sr": -2.93}, "in_equilibrium_with": ["elemental Sn", "solid Sr₂SnO₄ from the Materials Project"]}, "opposite_growth": {"chemical_potentials_from_elements_at_0_K_eV": {"Sr": -5.7}, "in_equilibrium_with": ["O₂ gas at 1000 K and 1 bar", "solid SnO₂ from the Materials Project"], "adds_to_formation_energy_eV": 2.77}}, "structure": {"cell": {"a": 5.73, "b": 8.087, "c": 5.721}, "sites": [["Sr", "4c", 0.0268, 0.25, 0.4944], ["Sn", "4a", 0, 0, 0], ["O", "4c", 0.4865, 0.25, 0.5673], ["O", "8d", 0.2178, 0.5354, 0.7174]], "relaxed_in": "r²SCAN", "starting_structure": "a measured one from the Crystallography Open Database"}, "ground_state": {"method": "r²SCAN", "program": "our DFT code", "energy_above_hull_meV_per_atom": 0, "magnetic_order": "none"}, "notes_on_the_results": {"notes": ["Aligned by the mean electrostatic potential, HSE06's valence-band top lies 0.82 eV below r²SCAN's, and its conduction-band bottom 0.07 eV above r²SCAN's, whose gap is 2.65 eV with the supercell's settings. These values leave out spin–orbit coupling, which hardly changes the ground state's gap. Unless it is said below, a deep level stays put while those edges move, so its depth changes by that edge's shift.", "The level (+2/+1) is shallow: no deeper state of its electron was found by a search that began in PBEsol, and a hydrogen-like model with a calculated band mass of 0.36 free-electron masses binds it by roughly 0.078 eV. The level (+1/0) is shallow: no deeper state of its electron was found by a search that began in PBEsol, and a hydrogen-like model with a calculated band mass of 0.36 free-electron masses binds it by roughly 0.02 eV.", "At a charge of +2, it has 6 O at 2.30 to 2.62 Å and 1 Sr at 2.51 Å, and one Sr atom has moved 1.4 Å away from it.", "From its element at 0 K, whatever else that would form, it costs 2.93 eV less.", "No run was made at a negative charge, since the search stops where PBEsol shows no level of the defect's own for more electrons, so such a state isn't ruled out."]}, "run_times": {"this_property": ["Our DFT code, r²SCAN single point (20 atoms, 36 k-points): 25 s on 4 vCPUs (Intel Xeon Platinum 8259CL).", "Our DFT code, HSE06 single point (20 atoms, 32 k-points): 49 s on 16 vCPUs (AMD EPYC).", "Our DFT code, r²SCAN single point with band energies (20 atoms, 64 k-points, bands at 4 k-points): 11 s on 16 vCPUs (AMD EPYC).", "Our DFT code, r²SCAN DFPT Γ-point phonons, permittivity and Born charges with their ground state (20 atoms, 72 k-points, further k-points of its own for the field's response): 73 s on 16 vCPUs (Intel Xeon).", "pydefect, finite-size charge corrections, 6 runs: 2 to 3 s each on 4 vCPUs, summing to 13 s.", "Its runs, timed or not, include those on the perfect crystal, and any on an element, but not those behind its hull of competing phases."]}}